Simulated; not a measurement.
{"title": "The residual resistivity of IrAl (CsCl type) with W on sites of Ir, 2.8 for each 100 of all its sites, which is 6% of its Ir sites", "composition, at.%": {"Ir": 47.2, "Al": 50.0, "W": 2.8}, "the perfect crystal": "IrAl (CsCl type), Pm-3m (221)", "series": ["The residual resistivity of IrAl (CsCl type) with W on sites of Ir", "The residual resistivity of IrAl (CsCl type) with defects, about 3 for each 100 of all the crystal's sites", "The residual resistivity of aluminides with W on sites of the other element, about 3 for each 100 of all the crystal's sites"], "method": "The Kubo–Greenwood formula, summed by our own script on the levels and velocities of plane-wave PAW DFT in VASP 6.6.1, in r²SCAN, PBEsol and LDA, all on structures that PBEsol relaxed at 400 eV on 2×2×2 k-points. Each method has one self-consistent run on each cell, on 8 other inequivalent k-points, at 400 eV, with a Gaussian smearing of 0.1 eV and the PBE PAW datasets Al, W and Ir. The runs have no spin, and no moments were tried. A periodic cell conducts perfectly by itself, so each one's conductivity, as a mean over directions, was summed with an added scattering rate η of 0.1 to 0.5 eV (a Lorentzian's half width), and fitted to 1/(ρ + aη) + cη. The result is the cells' mean ρ, and the extrapolation is our own. The atoms are at rest, so it leaves out phonons, as well as grain boundaries, surfaces, spin–orbit coupling and localisation beyond the cell.", "structures found by": "Three supercells of different shapes each had 106 Ir and 106 Al sites. In each, 6 random Ir atoms were replaced by W. Each cell was shaken and relaxed on the learned potential PET-MAD, and PBEsol then relaxed its atoms and its cell. The disorder is frozen in, and wasn't annealed. We didn't calculate whether the crystal would hold so much, or would hold it in this form, so a real film may instead have other defects, clusters or a second phase.", "our tests": "We compared about 680 of our results with about 3 defects for each 100 sites, in PBEsol, with the dilute limit by another method and program, which they needn't match exactly. In hosts with ample carriers, about 530 defects with no spin gave a median of 0.99 times that limit, with four fifths between 0.78 and 1.22 times, and all between 0.3 and 2.5. Another 70 weak scatterers, whose limit is under 5 µΩ·cm, gave 0.8 to 2.3 times, and 34 that were run with spin 0.2 to 1.9. In semimetals and other hosts with few carriers, 46 gave 0.1 to 3.3 times. That leaves out the cases that we call unresolved and ten whose guests lay in another place, and no larger amount was compared. The functionals share these errors, so their spread is no bound on them.", "lab check": "This method narrowly passed its lab check on crystals. r²SCAN (or PBEsol, for three with moments) was off by a factor of 1.32 on average, where our limit for passing is 1.35, against the measured residual resistivities of 21 crystals with 2 to 26% of vacancies or solutes. It gave 0.6 to 1.3 times the measured value, but 3.5 times for one nitride whose perfect crystal is unstable. It put in the right order all ten pairs that differ only in amount, and whose measured values differ by over 20%. None had interstitials or exchanged atoms, and none was of NiAl, TiN, Ru, Mo, Rh or Ir.", "doubts": ["Spin–orbit coupling, which these values lack, raised the resistivity of a lone defect of their sort by 17% in our other runs.", "Some of these results are doubtful; see the notes after them."], "results": {"r²SCAN": {"the residual resistivity, in µΩ·cm": 39.8, "the same from each cell alone, µΩ·cm": [38.9, 32.2, 48.3], "the same from η of 0.2 to 0.6 eV, µΩ·cm": 49.5, "the same for the perfect crystal, which should give zero, µΩ·cm": 1.2, "states at the Fermi level, per eV and atom": 0.15, "the perfect crystal's states there": 0.18}, "PBEsol": {"the residual resistivity, in µΩ·cm": 42.7, "the same from each cell alone, µΩ·cm": [44.9, 36.1, 47.0], "the same from η of 0.2 to 0.6 eV, µΩ·cm": 52.3, "the same for the perfect crystal, which should give zero, µΩ·cm": 2.0, "states at the Fermi level, per eV and atom": 0.18, "the perfect crystal's states there": 0.19}, "LDA": {"the residual resistivity, in µΩ·cm": 41.6, "the same from each cell alone, µΩ·cm": [44.3, 35.0, 45.6], "the same from η of 0.2 to 0.6 eV, µΩ·cm": 51.0, "the same for the perfect crystal, which should give zero, µΩ·cm": 2.2, "states at the Fermi level, per eV and atom": 0.18, "the perfect crystal's states there": 0.19}}, "the methods' range, as % of their mean": 7, "the resistivity over the number of defects for each 100 of all the sites, µΩ·cm": {"r²SCAN": 14, "PBEsol": 15, "LDA": 15}, "the relaxed cells, in PBEsol": {"density, g/cm³": 13.5, "the perfect crystal's density, g/cm³": 13.6, "swelling over the perfect crystal with as many sites, % by volume (unsure by 0.5 points or more)": 0.6, "the largest principal strain of any cell against the perfect crystal, at equal volumes, % (unsure by up to 2 points)": 0.3, "rms move of the atoms from their sites, Å": 0.04, "shortest and typical distance from an atom of the first element to the nearest of the second, Å": {"W–W": [2.51, 4.4], "W–Ir": [3.0, 3.02], "W–Al": [2.52, 2.58], "Ir–Ir": [2.94, 2.97], "Ir–Al": [2.49, 2.58], "Al–Al": [2.89, 2.98]}}, "the first cell": {"vectors, Å": [[0.0, -11.975, 5.997], [3.0, -5.991, -12.001], [14.986, 2.993, 2.998]], "atoms, Å": [["Al", 4.38, -10.49, -7.61], ["Al", 4.5, -16.47, -4.5], ["Al", 4.5, -13.45, -4.5], ["Al", 4.51, -13.46, -1.5], ["Al", 4.39, -10.48, -4.4], ["Al", 4.5, -10.48, -1.49], ["Al", 4.5, -10.48, 1.51], ["Al", 4.5, -10.49, 4.5], ["Al", 4.48, -7.49, -7.52], ["Al", 4.49, -7.51, -4.5], ["Al", 4.5, -7.49, -1.49], ["Al", 4.5, -7.48, 1.51], ["Al", 4.51, -7.47, 4.49], ["Al", 4.5, -4.51, -7.51], ["Al", 4.51, -4.51, -4.51], ["Al", 4.5, -4.49, -1.52], ["Al", 4.5, -4.48, 1.5], ["Al", 7.61, -10.47, -7.62], ["Al", 4.5, -13.47, 1.5], ["Al", 4.51, -1.49, -1.52], ["Al", 4.5, -1.49, 1.5], ["Al", 7.5, -16.48, -4.5], ["Al", 7.5, -13.45, -4.5], ["Al", 7.49, -13.46, -1.51], ["Al", 7.6, -10.48, -4.4], ["Al", 7.48, -10.49, -1.49], ["Al", 7.49, -10.49, 1.51], ["Al", 7.47, -10.5, 4.49], ["Al", 7.5, -7.51, -7.51], ["Al", 7.5, -7.51, -4.5], ["Al", 7.49, -7.49, -1.49], ["Al", 7.5, -7.5, 1.5], ["Al", 7.49, -7.49, 4.5], ["Al", 10.49, -13.48, -4.5], ["Al", 7.49, -4.5, -7.5], ["Al", 7.48, -4.51, -4.5], ["Al", 7.48, -4.49, -1.51], ["Al", 7.5, -4.49, 1.5], ["Al", 7.5, -4.48, 4.5], ["Al", 7.48, -13.47, 1.5], ["Al", 7.47, -1.49, -1.51], ["Al", 7.49, -1.47, 1.49], ["Al", 10.49, -7.48, -7.5], ["Al", 10.47, -4.51, -10.5], ["Al", 10.49, -13.49, -1.5], ["Al", 10.51, -10.48, -4.5], ["Al", 10.51, -10.48, -1.49], ["Al", 10.49, -10.49, 1.5], ["Al", 10.49, -10.49, 4.49], ["Al", 10.49, -7.48, -4.5], ["Al", 10.5, -7.48, -1.48], ["Al", 10.49, -7.48, 1.5], ["Al", 10.49, -7.49, 4.5], ["Al", 13.49, -13.49, -4.51], ["Al", 10.48, -4.5, -7.5], ["Al", 10.47, -4.49, -4.49], ["Al", 10.48, -4.48, -1.5], ["Al", 10.49, -4.48, 1.5], ["Al", 10.5, -4.49, 4.5], ["Al", 10.49, -1.5, -4.49], ["Al", 10.49, -1.5, -1.52], ["Al", 10.49, -1.49, 1.5], ["Al", 13.49, -7.47, -7.5], ["Al", 10.49, 1.49, 1.5], ["Al", 13.49, -13.49, -1.51], ["Al", 13.49, -10.49, -4.5], ["Al", 13.49, -10.48, -1.51], ["Al", 13.5, -10.48, 1.5], ["Al", 13.5, -10.48, 4.48], ["Al", 13.49, -7.48, -4.5], ["Al", 13.49, -7.48, -1.5], ["Al", 13.49, -7.48, 1.5], ["Al", 13.49, -7.49, 4.5], ["Al", 13.49, -7.49, 7.49], ["Al", 13.49, -4.5, -7.51], ["Al", 13.5, -4.49, -4.5], ["Al", 13.5, -4.48, -1.51], ["Al", 13.5, -4.48, 1.5], ["Al", 13.48, -4.5, 4.5], ["Al", 16.49, -10.48, -4.5], ["Al", 13.5, -1.51, -4.5], ["Al", 13.5, -1.51, -1.52], ["Al", 13.51, -1.5, 1.49], ["Al", 13.49, -1.49, 4.5], ["Al", 13.5, 1.49, 1.49], ["Al", 16.48, -4.49, -7.51], ["Al", 16.49, -13.48, -1.5], ["Al", 16.48, -10.48, -1.51], ["Al", 16.48, -10.49, 1.51], ["Al", 1.5, -13.47, 1.49], ["Al", 16.48, -7.47, -4.5], ["Al", 16.47, -7.48, -1.51], ["Al", 1.49, -10.47, -1.49], ["Al", 1.5, -10.48, 1.51], ["Al", 1.5, -10.48, 4.5], ["Al", 16.48, -4.49, -4.5], ["Al", 16.48, -4.49, -1.52], ["Al", 1.49, -7.47, -1.49], ["Al", 1.5, -7.48, 1.51], ["Al", 4.49, -13.45, -7.5], ["Al", 16.49, -1.51, -4.51], ["Al", 1.5, -4.5, -4.52], ["Al", 1.49, -4.49, -1.51], ["Al", 1.5, -4.48, 1.5], ["Al", 1.5, -1.51, -1.51], ["Al", 4.5, -7.49, -10.5], ["W", 2.96, -8.97, -9.03], ["W", 6.0, -11.74, -6.01], ["W", 5.99, -11.97, 2.98], ["W", 6.01, -9.22, -6.0], ["W", 9.0, -5.99, -8.98], ["W", 14.99, -3.0, -3.01], ["Ir", 14.95, -3.06, 5.97], ["Ir", 14.98, -8.98, 8.97], ["Ir", 3.0, -14.98, -6.0], ["Ir", 2.99, -14.94, -3.0], ["Ir", 2.97, -12.01, -5.99], ["Ir", 2.96, -11.98, -2.97], ["Ir", 2.98, -11.97, -0.01], ["Ir", 2.94, -11.98, 2.99], ["Ir", 2.99, -8.98, -5.96], ["Ir", 2.96, -8.97, -2.95], ["Ir", 2.99, -8.98, 0.02], ["Ir", 2.98, -8.98, 3.0], ["Ir", 2.99, -5.94, -9.02], ["Ir", 3.04, -5.97, -5.99], ["Ir", 3.01, -6.0, -2.99], ["Ir", 3.0, -5.98, 0.0], ["Ir", 3.01, -6.01, 2.98], ["Ir", 3.02, -2.98, -6.01], ["Ir", 2.99, -3.01, -3.02], ["Ir", 3.02, -3.0, -0.03], ["Ir", 2.97, 0.0, -0.01], ["Ir", 6.0, -14.95, -6.01], ["Ir", 5.99, -14.96, -3.01], ["Ir", 6.0, -11.98, -3.0], ["Ir", 6.0, -11.97, -0.04], ["Ir", 6.03, -8.97, -9.02], ["Ir", 6.0, -8.97, -2.97], ["Ir", 6.0, -8.97, 0.0], ["Ir", 5.99, -8.94, 3.0], ["Ir", 6.0, -8.96, 6.0], ["Ir", 5.97, -5.97, -9.0], ["Ir", 6.0, -6.04, -5.99], ["Ir", 6.0, -6.01, -2.99], ["Ir", 6.0, -5.99, 0.0], ["Ir", 6.04, -5.99, 2.97], ["Ir", 6.0, -3.01, -6.02], ["Ir", 5.99, -3.05, -3.01], ["Ir", 6.01, -3.02, -0.01], ["Ir", 6.05, -3.02, 2.97], ["Ir", 5.99, 0.0, 0.0], ["Ir", 8.99, -14.92, -3.0], ["Ir", 9.03, -11.99, -6.0], ["Ir", 9.03, -11.96, -2.97], ["Ir", 9.01, -11.97, 0.0], ["Ir", 9.04, -11.98, 2.99], ["Ir", 9.03, -8.98, -5.98], ["Ir", 9.03, -8.97, -2.96], ["Ir", 9.0, -8.98, 0.02], ["Ir", 9.01, -8.97, 3.0], ["Ir", 8.99, -8.99, 5.99], ["Ir", 8.99, -5.98, -5.94], ["Ir", 8.99, -6.0, -2.97], ["Ir", 8.99, -5.99, 0.01], ["Ir", 9.01, -5.99, 3.0], ["Ir", 8.98, -2.98, -5.98], ["Ir", 8.97, -3.01, -2.99], ["Ir", 8.99, -2.99, 0.0], ["Ir", 9.02, -3.0, 3.0], ["Ir", 9.02, 0.0, -0.01], ["Ir", 12.0, -14.96, -3.01], ["Ir", 12.01, -11.98, -6.0], ["Ir", 12.0, -11.98, -3.0], ["Ir", 12.0, -11.98, 0.0], ["Ir", 12.0, -11.97, 2.99], ["Ir", 12.0, -8.98, -6.0], ["Ir", 11.99, -8.99, -3.0], ["Ir", 11.99, -8.98, 0.0], ["Ir", 11.99, -8.98, 2.99], ["Ir", 11.98, -8.99, 5.98], ["Ir", 12.04, -5.99, -9.0], ["Ir", 11.98, -5.98, -5.98], ["Ir", 11.97, -6.0, -2.99], ["Ir", 11.99, -5.98, 0.0], ["Ir", 11.99, -5.99, 3.0], ["Ir", 11.99, -6.0, 5.99], ["Ir", 11.97, -3.0, -6.01], ["Ir", 11.94, -3.0, -3.01], ["Ir", 11.98, -2.99, 0.01], ["Ir", 12.0, -2.99, 3.0], ["Ir", 12.0, -0.01, -0.02], ["Ir", 12.0, 0.0, 2.97], ["Ir", 14.99, -14.98, -3.04], ["Ir", 14.99, -11.99, -3.01], ["Ir", 14.98, -11.96, -0.02], ["Ir", 14.99, -11.93, 2.99], ["Ir", 14.97, -9.0, -6.01], ["Ir", 14.98, -9.01, -3.01], ["Ir", 14.98, -8.98, 0.0], ["Ir", 14.98, -8.96, 2.99], ["Ir", 14.96, -8.98, 5.98], ["Ir", 14.94, -6.0, -6.02], ["Ir", 14.96, -6.04, -2.99], ["Ir", 14.97, -6.0, 0.02], ["Ir", 14.98, -5.99, 3.01], ["Ir", 14.98, -6.01, 6.0], ["Ir", 14.97, -2.98, -6.06], ["Ir", 14.98, -3.0, 0.04], ["Ir", 14.99, -3.0, 3.01], ["Ir", 14.98, 0.0, -0.02], ["Ir", 14.99, 0.0, 2.94]]}, "notes_on_the_results": {"doubts": ["In r²SCAN, PBEsol and LDA a higher range of η moves the value by over 20%."]}, "run_times": ["relaxations with the learned potential PET-MAD, and not DFT, 4 runs (212 atoms): 33 to 35 s each on 4 vCPUs (AMD EPYC).", "PBEsol relaxation, in VASP, 4 runs (212 atoms): 726 to 1,309 s each on 32 vCPUs (AMD EPYC, Intel Xeon).", "r²SCAN single point with optical matrix elements, in VASP, 6 runs (212 atoms): 1,702 to 4,442 s each on 32 vCPUs (AMD EPYC).", "PBEsol single point with optical matrix elements, in VASP, 6 runs (212 atoms): 1,143 to 2,847 s each on 32 vCPUs (AMD EPYC, Intel Xeon).", "LDA single point with optical matrix elements, in VASP, 6 runs (212 atoms): 776 to 2,314 s each on 32 vCPUs (AMD EPYC, Intel Xeon)."]}